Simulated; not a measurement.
{"formula": "RhBiAs", "space_group": "P2_1/c", "property": "orbital make-up of the electronic states", "method": {"name": "r²SCAN, with Löwdin's projections of the states", "program": "our DFT code", "known_error": "In our tests on 61 crystals, our DFT code and VASP agreed within 0.05 eV on a centre and 1 point on a share nine times in ten, but another choice of orbitals often changes a share by 10 to 60% of itself, and typically moves a centre by 0.1 eV, or by 0.3 for an early metal's d and 0.7 for a metal's p."}, "notes": ["Our DFT code projects the states on free atoms' orbitals, made orthogonal by Löwdin's method, and our own script averages over energy, so counts and shares are approximate.", "A shell's centre is the mean energy of the middle 80% of its filled states, over all its element's atoms, and its marks are the means around their 10% and 90% points. Its count includes its share of the bonds, so a formally empty shell has one too.", "Energies are from the Fermi level, and states are counted down to −12 eV, or −17 for Bi 6s, Bi 6p, As 4s and As 4p. A shell may have gaps between its marks, so its centre is a mean and needn't be a level. Weight in a distant band can pull a mark far out, and the centre too.", "Densities of states are of both spins, and are converged to about 5%, except beside narrow peaks and in dips. Those at the Fermi level are averaged over about 0.1 eV, so beside a steep edge they take in its tail.", "The rest of the states lies in shells that aren't named, such as most elements' outer s, or in no orbital, as between the atoms. Most metals' empty p shells aren't projected on, so their neighbours' counts and shares take in part of that weight.", "These states are calculated without spin–orbit coupling, which would split Bi 6p."], "caution": "The crystal's structure or ground state is in some doubt; see the notes after the results.", "values": {"filled_shells": {"Rh 4d": {"electrons_per_atom": 8.3, "centre_eV": -3.01, "lower_mark_eV": -5.0, "upper_mark_eV": -1.4}, "Bi 6s": {"electrons_per_atom": 1.8, "centre_eV": -11.06, "lower_mark_eV": -12.8, "upper_mark_eV": -7.0}, "Bi 6p": {"electrons_per_atom": 3.0, "centre_eV": -3.07, "lower_mark_eV": -7.0, "upper_mark_eV": -0.8}, "As 4s": {"electrons_per_atom": 1.7, "centre_eV": -11.28, "lower_mark_eV": -12.8, "upper_mark_eV": -6.5}, "As 4p": {"electrons_per_atom": 3.4, "centre_eV": -3.58, "lower_mark_eV": -6.1, "upper_mark_eV": -0.9}}, "states_at_the_fermi_level_per_eV_per_atom": 0.061, "mean_states_per_eV_per_atom_in_ranges_from_the_fermi_level": {"−1.5 to 0 eV": 0.54, "−0.3 to 0 eV": 0.079, "0 to 0.3 eV": 0.072, "0 to 1.5 eV": 0.37}, "shares_at_the_fermi_level_percent": {"Rh 4d": 30, "As 4p": 29, "Bi 6p": 28, "As 4s": 5, "Bi 6s": 4, "the rest": 4}, "states_at_the_fermi_level_per_eV_per_atom_of_its_element": {"Rh 4d": 0.055, "Bi 6s": 0.008, "Bi 6p": 0.052, "As 4s": 0.009, "As 4p": 0.053}}, "structure": {"cell": {"a": 6.537, "b": 6.472, "c": 6.566, "beta": 114.91}, "sites": [["Rh", "4e", 0.2052, 0.0154, 0.2037], ["Bi", "4e", 0.3452, 0.6302, 0.138], ["As", "4e", 0.1488, 0.1403, 0.832]], "relaxed_in": "r²SCAN", "starting_structure": "a calculated one from the Alexandria database"}, "ground_state": {"method": "r²SCAN", "program": "our DFT code", "energy_above_hull_meV_per_atom": 0, "magnetic_order": "none"}, "notes_on_the_results": {"notes": ["Within 1.5 eV of the Fermi level the density of states, per eV and atom and averaged over about 0.1 eV, is highest (0.95) at −1.45 eV. Within 1.5 eV of the Fermi level it is lowest (0.044) at −0.05 eV.", "The remaining notes are on the crystal's structure and ground state.", "The ground state's bands, in r²SCAN, touch or overlap only slightly, and that functional can close a real gap."]}, "run_times": {"this_property": ["Our DFT code, r²SCAN single point with density of states (12 atoms, 6×6×6 k-mesh, 1,210-point k-mesh for the density of states): 57 s on 16 vCPUs (AMD EPYC)."]}}